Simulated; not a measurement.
{"step": "TiBr2* → TiBr* + Br*", "face": "γ-TiAl(110)", "about": "Part of a network of reactions for the thermal atomic layer deposition of TiAl on itself. The slab was cut from the crystal at rev-vdW-DF2's lattice (a = 2.808, c = 4.064 Å), and is 8.4 Å thick, with its lowest 57% of atoms held and Al outermost. Its indices are those of the usual four-atom cell, whose a is √2 times that one. In rev-vdW-DF2 it had the lowest surface energy, by only 1 to 3%, of 8 endings of 5 low-index faces that aren't polar, each in its smallest cell, at chemical potentials midway between those of the film's equilibria with its two neighbouring solids. In rev-vdW-DF2's tests of this slab with Cl, CO and an adatom, a finer k-mesh than the energies' moved an energy of adsorption by up to 0.02 eV (1.3%), a wider cell (where the site was the same) by 0.02 eV (1.4%), and more held layers by 0.09 eV (6.0%), where the percentages are of those energies' mean size. The film is taken to be this form of the crystal, though it may grow in another, or be amorphous. The clean slab has no moment in rev-vdW-DF2, but r²SCAN+rVV10 has a magnetic state that is 5 meV an atom lower, which isn't used.", "method": "Plane-wave PAW DFT in our DFT code. rev-vdW-DF2 made the structures and vibrations, from starts that learned potentials proposed, and r²SCAN+rVV10, optB88-vdW and RPBE are single points on those structures. optB88-vdW is close kin to rev-vdW-DF2, so their agreement shows little, and RPBE has no dispersion, so it binds large fragments too weakly. A star marks what is adsorbed. Each fragment is alone in its cell on a clean face, where a film that grows is crowded and rough. Energies are electronic, with no zero-point energy unless they say so. The slab is Al48Ti36, with its lowest 48 atoms held, in a cell of 1.37 nm² by 25 Å, with a dipole correction. Its k-mesh is 2×2 shifted for structures and 3×3 for energies, which are extrapolated from a Gaussian smearing of 0.2 eV. Each energy had a search for lower electronic states. rev-vdW-DF2's also tested for a magnet, and the other methods have spin only where it found one. Wavenumbers are with the slab held still, so by the reduced mass the stretch of a bond to one of its atoms is too low, by up to about half where that atom is much the lighter. Reactants and products are each at their lowest found, and apart, from runs that aren't among those timed here. Atoms count as bonded within 1.22 times the sum of their covalent radii plus 0.1 Å, and hollows of different stacking aren't told apart.", "search": "The learned potential PET-MAD began 18 scans and 40 guesses with the bonds half made, and refined the lowest, which it also tried at 24 other places. Another learned potential climbed from 32 copies of the lowest tops. DFT tried 3 of the lowest paths, and a lower one may exist. Moves between sites and conformers are taken to be faster than the step. One calculator jumped between all these structures, which is the likely cause of any warning on its trajectory's energy.", "known_errors": ["Against 15 barriers of small molecules on Ru, Rh, Ir and NiAl, derived from measurements (three are those of functionals that match molecular beams, one of them RPBE), the mean absolute error was 0.41 eV (46% of the mean size) in rev-vdW-DF2, 0.50 (55%) in r²SCAN+rVV10, 0.35 (39%) in optB88-vdW and 0.16 (18%) in RPBE. On average rev-vdW-DF2 put the 7 from the gas 0.56 eV (77%) too low, the 5 splittings on the surface 0.29 eV (31%) too low and the 3 recombinations 0.28 eV (22%) too high. In rev-vdW-DF2, 29 differences between them of over 0.2 eV (0.87 on average) were 58% off, and 86% had the right sign. So rev-vdW-DF2 missed our pass mark (0.2 eV and 25%, with differences under 50% off and 85% right in sign). RPBE met it. Trends between faces are barely tested. No measured case had a halogen, a precursor or a large ligand, or was on Mo or a silicide.", "In all 26 whole reactions that were checked against tabulated enthalpies (of metal halides, carbonyls and RuO₄), all four methods put the way from the gaseous precursor to the film too far uphill, by a mean 1.6 to 1.9 eV a molecule (47% to 57% of the mean size). Their spread doesn't show this error, and how it's shared among the steps is unknown.", "A random 162 steps were searched again on PET-MAD alone, about three times as hard and from another seed. In rev-vdW-DF2 its top was over 0.1 eV lower (about 14% of a typical barrier) in 24, and that much higher in 11. Only 10 of the lower ones were converged saddles that lead to the products, and those were at most 0.5 eV lower.", "As a test of the program alone, VASP made r²SCAN+rVV10 single points on the same structures for 1099 steps of smaller fragments without spin. Its barriers differed from our DFT code's by a mean 0.004 eV (0.6% of their mean size), and by at most 0.03."], "outcome": "The top is a saddle that was converged on DFT's forces, with a negative curvature along its mode. DFT relaxations from its two sides gave the structures before and after it. Those could stop at 0.05 eV/Å, so either may be a shelf and no true minimum.", "top_above_the_reactants_eV": {"rev-vdW-DF2": 0.82, "r²SCAN+rVV10": 0.96, "optB88-vdW": 0.8, "RPBE": 0.77, "range": "0.19 eV, 23% of their mean size (0.16 eV without RPBE)"}, "reaction_energy_eV": {"rev-vdW-DF2": 0.72, "r²SCAN+rVV10": 0.85, "optB88-vdW": 0.72, "RPBE": 0.69, "range": "0.16 eV, 21% of their mean size (0.13 eV without RPBE)", "signs": "agree"}, "rates": {"about": "By transition-state theory, at kT/h over the highest in free energy of the top and the two sides, with no tunnelling, diffusion or count of equivalent paths. Where two fragments meet, a constant is per site, and is to be multiplied by both coverages. The adsorbate's atoms vibrate harmonically on a rigid slab, with imaginary modes and those under 50 cm⁻¹ raised to that, which understates the entropy of what is loosely bound.", "°C": [200, 300, 400], "forward": {"rev-vdW-DF2_zero_point_change_to_the_top_eV": -0.01, "rev-vdW-DF2_prefactor_over_the_top_at_300_°C_per_s": "2.2e+12", "log10_rate_constant_per_s": {"rev-vdW-DF2": [3.6, 5.2, 6.2], "r²SCAN+rVV10": [2.2, 3.9, 5.2], "optB88-vdW": [3.9, 5.3, 6.4], "RPBE": [4.2, 5.6, 6.6], "range": [2.0, 1.7, 1.4], "range_without_RPBE": [1.7, 1.4, 1.2]}}, "backward": {"rev-vdW-DF2_zero_point_change_to_the_top_eV": 0.0, "rev-vdW-DF2_prefactor_over_the_top_at_300_°C_per_s": "1.4e+12", "log10_rate_constant_per_s": {"rev-vdW-DF2": [11.1, 11.3, 11.4], "r²SCAN+rVV10": [11.0, 11.2, 11.3], "optB88-vdW": [11.3, 11.5, 11.6], "RPBE": [11.3, 11.4, 11.6], "range": [0.3, 0.3, 0.3], "range_without_RPBE": [0.3, 0.3, 0.3]}}}, "in_rev-vdW-DF2": {"apart": {"TiBr2*": "Ti to 4 Al and 1 Ti; Br to 1 Al (×2)", "TiBr*": "Ti to 4 Al and 1 Ti; Br to 1 Al", "Br*": "Br to 2 Al"}, "along_the_path": {"before": {"eV_against_the_top_on_the_structures_mesh": -0.57, "parting_Ti1–Br2_Å": 2.57, "bonded": "Ti to 4 Al and 1 Ti; Br to 1 Al (×2)"}, "top": {"eV_against_the_top_on_the_structures_mesh": 0.0, "parting_Ti1–Br2_Å": 4.21, "bonded": "Ti to 4 Al and 1 Ti; Br to 1 Al (×2)"}, "after": {"eV_against_the_top_on_the_structures_mesh": -0.03, "parting_Ti1–Br2_Å": 5.0, "bonded": "Ti to 4 Al and 1 Ti; Br to 1 Al (×2)"}}, "at_the_top": {"bonds_to_the_slab_Å": {"Ti1–Ti(s)": [2.51], "Ti1–Al(s)": [2.77, 2.78, 2.79, 2.81], "Br2–Al(s)": [2.41], "Br3–Al(s)": [2.68]}, "own_bonds_Å": {"Ti1–Br3": 2.51}, "bader_charge_e": -0.69, "bader_charges_e": {"Ti1": 0.77, "Br2": -0.77, "Br3": -0.69}, "work_function_eV": {"clean": 4.29, "with_it": 4.63}, "d_band_centre_of_the_bonded_atoms_when_clean_eV": 1.13, "moment_of_the_cell_μB": 0.67, "largest_move_of_a_slab_atom_Å": 0.18, "wavenumbers_cm-1": "23i 28 38 57 99 133 153 191 273", "structure_Å": "Ti1 0.00 0.00 1.15; Br2 2.10 -3.42 2.42; Br3 -1.57 -1.18 2.70; Ti(s) -0.13 -0.09 -1.35; Al(s) -2.13 -1.50 0.10; Al(s) 2.13 -1.39 0.01; Al(s) -2.14 1.36 0.00; Al(s) 2.16 1.33 0.04; Al(s) 2.08 -4.28 0.17"}}, "doubts": ["Some of these results are doubtful; see the notes after them."], "notes_on_the_results": {"doubts": ["TiBr2* has a moment, but r²SCAN+rVV10 would make the whole slab a magnet. So that method ran without spin, and its energy includes rev-vdW-DF2's change with spin, of -0.02 eV.", "TiBr2* has a moment in RPBE that differs from rev-vdW-DF2's by over 2 μB, so that energy may include the slab's own magnetism.", "TiBr* has a moment, but r²SCAN+rVV10 would make the whole slab a magnet. So that method ran without spin, and its energy includes rev-vdW-DF2's change with spin, of -0.04 eV.", "The top has a moment, but r²SCAN+rVV10 would make the whole slab a magnet. So that method ran without spin, and its energy includes rev-vdW-DF2's change with spin, of -0.05 eV."]}, "run_times": ["a search for a fragment's poses with the learned potential PET-MAD (87 atoms): 182 s on 16 vCPUs (Intel Xeon).", "a search for a step's saddles with the learned potential PET-MAD (87 atoms): 468 s on 16 vCPUs (AMD EPYC).", "rev-vdW-DF2 search for a saddle and its ends in our DFT code, with the learned potential PET-MAD choosing the steps, 2 runs (87 atoms): 1,950 to 2,834 s each on 16 vCPUs (AMD EPYC, Intel Xeon).", "rev-vdW-DF2 relaxation of a slab in our DFT code (84 atoms): 24 s on 16 vCPUs (AMD EPYC).", "rev-vdW-DF2 single point on a slab in our DFT code, with a search for lower electronic states, 4 runs (84 to 87 atoms): 22 to 336 s each on 16 vCPUs (AMD EPYC, Intel Xeon).", "r²SCAN+rVV10 single point on a slab in our DFT code, with a search for lower electronic states, 2 runs (84 to 87 atoms): 85 to 111 s each on 16 vCPUs (AMD EPYC).", "optB88-vdW single point on a slab in our DFT code, with a search for lower electronic states, 2 runs (84 to 87 atoms): 35 to 218 s each on 16 vCPUs (AMD EPYC).", "RPBE single point on a slab in our DFT code, with a search for lower electronic states, 2 runs (84 to 87 atoms): 26 to 919 s each on 16 vCPUs (AMD EPYC, Intel Xeon).", "searches for saddles and their ends with a learned potential, and not DFT (87 atoms): 19 s on one shared H100.", "rev-vdW-DF2 force constants of an adsorbate by finite differences in our DFT code (87 atoms): 1,209 s on 16 vCPUs (Intel Xeon)."]}